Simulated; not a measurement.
{"series": "A radical breaks one of a surface atom's bonds (the etchant: H; the surface: α-cristobalite SiO₂(101) with 4.9 single silanols per nm²; the site: 1; the atom's end groups: F; the atom's bonds to the solid: 3; the atom that the radical attacks: the reacting one; the kind of bond: one to the solid)", "what_changes": "the atom's replaced neighbours, and where an atom has unlike bonds the one that breaks", "about": "These values are gathered from the members' own records, and the series may have further members that aren't given here. A pair of members is compared in the methods that have both. The methods disagree on it if two put it in opposite orders, each by more than any stated margin, and it's otherwise too close to tell if one is within that margin. Signs are counted likewise. A percentage is null where the mean size is within the margin. Agreement between methods doesn't show that they're right.", "quantities": [{"quantity": "the barrier from the lowest earlier minimum on the surface to the saddle, in eV", "methods_and_checks": ["Plane-wave PAW DFT on slabs in VASP 6.6.1, with no zero-point terms. A learned potential proposed the structures, r²SCAN+rVV10 converged them, and any other method is a single point on those. For five abstractions of H from silanes and germane by H or Br atoms in the gas, whose measured activation energies are 0.03 to 0.22 eV, r²SCAN+rVV10 and HSE06-D3(BJ) gave no barrier, and CCSD(T) on r²SCAN+rVV10's paths was 67% too low, so all missed our mark. The highest step of one atom's removal didn't predict the measured activation energies of eight whole etches of Si and SiO₂, and missed our mark. Three of those, all by halogens or their atoms, had a stage for which no path to a stable product was found, and the other five were off by 0.8 eV on average (about 80%). These checks, and any counts of repeated searches, are from calculations in our DFT code, another code. The quickest 26 of 28 steps that were searched afresh in both codes had the same sort of outcome, though in one a search found only a part of the path. Their r²SCAN+rVV10 barriers and other energies differed by a mean 0.018 eV (under 2%), and by at most 0.05 eV but for two reaction energies (0.13 and 0.28 eV), whose searches probably found different products. The other 2 weren't compared. RPBE has no dispersion term, so can put a state that dispersion binds, as it does a large adsorbed molecule, far too high. The methods' agreement is therefore also counted without it. A value “on a cluster” is a hybrid's on the slab, corrected to the named method on a cluster that is cut from it, and so isn't independent of that hybrid's."], "members": [{"member": "1 CH₂, bond to *O (a back bond)", "note": "Its own record lists a doubt. Its saddle is very loose, or another motion's.", "r²SCAN+rVV10": 2.1, "CCSD(T) on a cluster": 2.24, "HSE06-D3(BJ)": 2.13, "rev-vdW-DF2": 1.97, "RPBE": 1.76, "ωB97M-V on a cluster": 2.14}, {"member": "1 S, bond to *S (a back bond)", "note": "Its own record lists a doubt.", "r²SCAN+rVV10": 0.36, "CCSD(T) on a cluster": 0.54, "HSE06-D3(BJ)": 0.45, "rev-vdW-DF2": 0.22, "RPBE": 0.4, "ωB97M-V on a cluster": 0.49}, {"member": "2 NH, bond to *O (a back bond)", "note": "Its own record lists a doubt. Its saddle is very loose, or another motion's.", "r²SCAN+rVV10": 2.17, "CCSD(T) on a cluster": 2.36, "HSE06-D3(BJ)": 2.26, "rev-vdW-DF2": 1.98, "RPBE": 1.87, "ωB97M-V on a cluster": 2.23}], "agreement": {"margin": 0.03, "all methods but CCSD(T) on a cluster and RPBE and ωB97M-V on a cluster": {"on_each_member's_sign": {"agree": 3, "disagree": 0}, "on_each_pair's_order": {"agree": 2, "disagree": 0, "too_close_to_tell": 1}}, "all methods": {"on_each_member's_sign": {"agree": 3, "disagree": 0}, "on_each_pair's_order": {"agree": 2, "disagree": 0, "too_close_to_tell": 1}}, "HSE06-D3(BJ) against r²SCAN+rVV10": {"on_each_member's_sign": {"agree": 3, "disagree": 0}, "on_each_pair's_order": {"agree": 3, "disagree": 0}, "mean_difference": 0.07, "mean_absolute_difference_as_percent_of_the_mean_size": 4.5, "mean_absolute_difference_in_changes_between_members_as_percent_of_their_mean_size": 3.3}, "rev-vdW-DF2 against r²SCAN+rVV10": {"on_each_member's_sign": {"agree": 3, "disagree": 0}, "on_each_pair's_order": {"agree": 2, "disagree": 0, "too_close_to_tell": 1}, "mean_difference": -0.153, "mean_absolute_difference_as_percent_of_the_mean_size": 9.9, "mean_absolute_difference_in_changes_between_members_as_percent_of_their_mean_size": 3.3}, "CCSD(T) on a cluster against r²SCAN+rVV10": {"on_each_member's_sign": {"agree": 3, "disagree": 0}, "on_each_pair's_order": {"agree": 3, "disagree": 0}, "mean_difference": 0.17, "mean_absolute_difference_as_percent_of_the_mean_size": 11.0, "mean_absolute_difference_in_changes_between_members_as_percent_of_their_mean_size": 2.8}, "RPBE against r²SCAN+rVV10": {"on_each_member's_sign": {"agree": 3, "disagree": 0}, "on_each_pair's_order": {"agree": 3, "disagree": 0}, "mean_difference": -0.2, "mean_absolute_difference_as_percent_of_the_mean_size": 14.7, "mean_absolute_difference_in_changes_between_members_as_percent_of_their_mean_size": 21.0}, "ωB97M-V on a cluster against r²SCAN+rVV10": {"on_each_member's_sign": {"agree": 3, "disagree": 0}, "on_each_pair's_order": {"agree": 3, "disagree": 0}, "mean_difference": 0.0767, "mean_absolute_difference_as_percent_of_the_mean_size": 5.0, "mean_absolute_difference_in_changes_between_members_as_percent_of_their_mean_size": 5.0}}}, {"quantity": "the largest rise on the whole way from the reactants to the products, any desorption included, in eV", "methods_and_checks": ["Plane-wave PAW DFT on slabs in VASP 6.6.1, with no zero-point terms. A learned potential proposed the structures, r²SCAN+rVV10 converged them, and any other method is a single point on those. For five abstractions of H from silanes and germane by H or Br atoms in the gas, whose measured activation energies are 0.03 to 0.22 eV, r²SCAN+rVV10 and HSE06-D3(BJ) gave no barrier, and CCSD(T) on r²SCAN+rVV10's paths was 67% too low, so all missed our mark. The highest step of one atom's removal didn't predict the measured activation energies of eight whole etches of Si and SiO₂, and missed our mark. Three of those, all by halogens or their atoms, had a stage for which no path to a stable product was found, and the other five were off by 0.8 eV on average (about 80%). These checks, and any counts of repeated searches, are from calculations in our DFT code, another code. The quickest 26 of 28 steps that were searched afresh in both codes had the same sort of outcome, though in one a search found only a part of the path. Their r²SCAN+rVV10 barriers and other energies differed by a mean 0.018 eV (under 2%), and by at most 0.05 eV but for two reaction energies (0.13 and 0.28 eV), whose searches probably found different products. The other 2 weren't compared. RPBE has no dispersion term, so can put a state that dispersion binds, as it does a large adsorbed molecule, far too high. The methods' agreement is therefore also counted without it. A value “on a cluster” is a hybrid's on the slab, corrected to the named method on a cluster that is cut from it, and so isn't independent of that hybrid's."], "members": [{"member": "1 CH₂, bond to *O (a back bond)", "note": "Its own record lists a doubt. Its saddle is very loose, or another motion's.", "r²SCAN+rVV10": 2.1, "CCSD(T) on a cluster": 2.24, "HSE06-D3(BJ)": 2.13, "rev-vdW-DF2": 1.97, "RPBE": 1.82, "ωB97M-V on a cluster": 2.14}, {"member": "1 S, bond to *S (a back bond)", "note": "Its own record lists a doubt.", "r²SCAN+rVV10": 0.36, "CCSD(T) on a cluster": 0.54, "HSE06-D3(BJ)": 0.45, "rev-vdW-DF2": 0.22, "RPBE": 0.48, "ωB97M-V on a cluster": 0.51}, {"member": "2 NH, bond to *O (a back bond)", "note": "Its own record lists a doubt. Its saddle is very loose, or another motion's.", "r²SCAN+rVV10": 2.17, "CCSD(T) on a cluster": 2.36, "HSE06-D3(BJ)": 2.26, "rev-vdW-DF2": 1.98, "RPBE": 1.92, "ωB97M-V on a cluster": 2.23}], "agreement": {"margin": 0.03, "all methods but CCSD(T) on a cluster and RPBE and ωB97M-V on a cluster": {"on_each_member's_sign": {"agree": 3, "disagree": 0}, "on_each_pair's_order": {"agree": 2, "disagree": 0, "too_close_to_tell": 1}}, "all methods": {"on_each_member's_sign": {"agree": 3, "disagree": 0}, "on_each_pair's_order": {"agree": 2, "disagree": 0, "too_close_to_tell": 1}}, "HSE06-D3(BJ) against r²SCAN+rVV10": {"on_each_member's_sign": {"agree": 3, "disagree": 0}, "on_each_pair's_order": {"agree": 3, "disagree": 0}, "mean_difference": 0.07, "mean_absolute_difference_as_percent_of_the_mean_size": 4.5, "mean_absolute_difference_in_changes_between_members_as_percent_of_their_mean_size": 3.3}, "rev-vdW-DF2 against r²SCAN+rVV10": {"on_each_member's_sign": {"agree": 3, "disagree": 0}, "on_each_pair's_order": {"agree": 2, "disagree": 0, "too_close_to_tell": 1}, "mean_difference": -0.153, "mean_absolute_difference_as_percent_of_the_mean_size": 9.9, "mean_absolute_difference_in_changes_between_members_as_percent_of_their_mean_size": 3.3}, "CCSD(T) on a cluster against r²SCAN+rVV10": {"on_each_member's_sign": {"agree": 3, "disagree": 0}, "on_each_pair's_order": {"agree": 3, "disagree": 0}, "mean_difference": 0.17, "mean_absolute_difference_as_percent_of_the_mean_size": 11.0, "mean_absolute_difference_in_changes_between_members_as_percent_of_their_mean_size": 2.8}, "RPBE against r²SCAN+rVV10": {"on_each_member's_sign": {"agree": 3, "disagree": 0}, "on_each_pair's_order": {"agree": 3, "disagree": 0}, "mean_difference": -0.137, "mean_absolute_difference_as_percent_of_the_mean_size": 14.0, "mean_absolute_difference_in_changes_between_members_as_percent_of_their_mean_size": 22.1}, "ωB97M-V on a cluster against r²SCAN+rVV10": {"on_each_member's_sign": {"agree": 3, "disagree": 0}, "on_each_pair's_order": {"agree": 3, "disagree": 0}, "mean_difference": 0.0833, "mean_absolute_difference_as_percent_of_the_mean_size": 5.4, "mean_absolute_difference_in_changes_between_members_as_percent_of_their_mean_size": 6.1}}}, {"quantity": "the saddle's energy from the gas, in eV", "methods_and_checks": ["Plane-wave PAW DFT on slabs in VASP 6.6.1, with no zero-point terms. A learned potential proposed the structures, r²SCAN+rVV10 converged them, and any other method is a single point on those. For five abstractions of H from silanes and germane by H or Br atoms in the gas, whose measured activation energies are 0.03 to 0.22 eV, r²SCAN+rVV10 and HSE06-D3(BJ) gave no barrier, and CCSD(T) on r²SCAN+rVV10's paths was 67% too low, so all missed our mark. The highest step of one atom's removal didn't predict the measured activation energies of eight whole etches of Si and SiO₂, and missed our mark. Three of those, all by halogens or their atoms, had a stage for which no path to a stable product was found, and the other five were off by 0.8 eV on average (about 80%). These checks, and any counts of repeated searches, are from calculations in our DFT code, another code. The quickest 26 of 28 steps that were searched afresh in both codes had the same sort of outcome, though in one a search found only a part of the path. Their r²SCAN+rVV10 barriers and other energies differed by a mean 0.018 eV (under 2%), and by at most 0.05 eV but for two reaction energies (0.13 and 0.28 eV), whose searches probably found different products. The other 2 weren't compared. RPBE has no dispersion term, so can put a state that dispersion binds, as it does a large adsorbed molecule, far too high. The methods' agreement is therefore also counted without it. A value “on a cluster” is a hybrid's on the slab, corrected to the named method on a cluster that is cut from it, and so isn't independent of that hybrid's."], "members": [{"member": "1 CH₂, bond to *O (a back bond)", "note": "Its own record lists a doubt. Its saddle is very loose, or another motion's.", "r²SCAN+rVV10": 2.01, "CCSD(T) on a cluster": 2.22, "HSE06-D3(BJ)": 2.09, "rev-vdW-DF2": 1.89, "RPBE": 1.82, "ωB97M-V on a cluster": 2.13}, {"member": "1 S, bond to *S (a back bond)", "note": "Its own record lists a doubt.", "r²SCAN+rVV10": 0.28, "CCSD(T) on a cluster": 0.54, "HSE06-D3(BJ)": 0.42, "rev-vdW-DF2": 0.14, "RPBE": 0.48, "ωB97M-V on a cluster": 0.51}, {"member": "2 NH, bond to *O (a back bond)", "note": "Its own record lists a doubt. Its saddle is very loose, or another motion's.", "r²SCAN+rVV10": 2.06, "CCSD(T) on a cluster": 2.32, "HSE06-D3(BJ)": 2.2, "rev-vdW-DF2": 1.89, "RPBE": 1.92, "ωB97M-V on a cluster": 2.22}], "agreement": {"margin": 0.03, "all methods but CCSD(T) on a cluster and RPBE and ωB97M-V on a cluster": {"on_each_member's_sign": {"agree": 3, "disagree": 0}, "on_each_pair's_order": {"agree": 2, "disagree": 0, "too_close_to_tell": 1}}, "all methods": {"on_each_member's_sign": {"agree": 3, "disagree": 0}, "on_each_pair's_order": {"agree": 2, "disagree": 0, "too_close_to_tell": 1}}, "HSE06-D3(BJ) against r²SCAN+rVV10": {"on_each_member's_sign": {"agree": 3, "disagree": 0}, "on_each_pair's_order": {"agree": 3, "disagree": 0}, "mean_difference": 0.12, "mean_absolute_difference_as_percent_of_the_mean_size": 8.3, "mean_absolute_difference_in_changes_between_members_as_percent_of_their_mean_size": 3.4}, "rev-vdW-DF2 against r²SCAN+rVV10": {"on_each_member's_sign": {"agree": 3, "disagree": 0}, "on_each_pair's_order": {"agree": 2, "disagree": 0, "too_close_to_tell": 1}, "mean_difference": -0.143, "mean_absolute_difference_as_percent_of_the_mean_size": 9.9, "mean_absolute_difference_in_changes_between_members_as_percent_of_their_mean_size": 2.8}, "CCSD(T) on a cluster against r²SCAN+rVV10": {"on_each_member's_sign": {"agree": 3, "disagree": 0}, "on_each_pair's_order": {"agree": 3, "disagree": 0}, "mean_difference": 0.243, "mean_absolute_difference_as_percent_of_the_mean_size": 16.8, "mean_absolute_difference_in_changes_between_members_as_percent_of_their_mean_size": 2.8}, "RPBE against r²SCAN+rVV10": {"on_each_member's_sign": {"agree": 3, "disagree": 0}, "on_each_pair's_order": {"agree": 3, "disagree": 0}, "mean_difference": -0.0433, "mean_absolute_difference_as_percent_of_the_mean_size": 12.2, "mean_absolute_difference_in_changes_between_members_as_percent_of_their_mean_size": 21.9}, "ωB97M-V on a cluster against r²SCAN+rVV10": {"on_each_member's_sign": {"agree": 3, "disagree": 0}, "on_each_pair's_order": {"agree": 3, "disagree": 0}, "mean_difference": 0.17, "mean_absolute_difference_as_percent_of_the_mean_size": 11.7, "mean_absolute_difference_in_changes_between_members_as_percent_of_their_mean_size": 6.2}}}, {"quantity": "the adsorption energy, in eV", "methods_and_checks": ["Plane-wave PAW DFT on slabs in VASP 6.6.1, with no zero-point terms. A learned potential proposed the structures, r²SCAN+rVV10 converged them, and any other method is a single point on those. For five abstractions of H from silanes and germane by H or Br atoms in the gas, whose measured activation energies are 0.03 to 0.22 eV, r²SCAN+rVV10 and HSE06-D3(BJ) gave no barrier, and CCSD(T) on r²SCAN+rVV10's paths was 67% too low, so all missed our mark. The highest step of one atom's removal didn't predict the measured activation energies of eight whole etches of Si and SiO₂, and missed our mark. Three of those, all by halogens or their atoms, had a stage for which no path to a stable product was found, and the other five were off by 0.8 eV on average (about 80%). These checks, and any counts of repeated searches, are from calculations in our DFT code, another code. The quickest 26 of 28 steps that were searched afresh in both codes had the same sort of outcome, though in one a search found only a part of the path. Their r²SCAN+rVV10 barriers and other energies differed by a mean 0.018 eV (under 2%), and by at most 0.05 eV but for two reaction energies (0.13 and 0.28 eV), whose searches probably found different products. The other 2 weren't compared. RPBE has no dispersion term, so can put a state that dispersion binds, as it does a large adsorbed molecule, far too high. The methods' agreement is therefore also counted without it. A value “on a cluster” is a hybrid's on the slab, corrected to the named method on a cluster that is cut from it, and so isn't independent of that hybrid's."], "members": [{"member": "1 CH₂, bond to *O (a back bond)", "note": "Its own record lists a doubt.", "r²SCAN+rVV10": -0.09, "CCSD(T) on a cluster": -0.02, "HSE06-D3(BJ)": -0.03, "rev-vdW-DF2": -0.08, "RPBE": 0.06, "ωB97M-V on a cluster": -0.01}, {"member": "1 S, bond to *S (a back bond)", "note": "Its own record lists a doubt.", "r²SCAN+rVV10": -0.08, "CCSD(T) on a cluster": -0.01, "HSE06-D3(BJ)": -0.03, "rev-vdW-DF2": -0.08, "RPBE": 0.08, "ωB97M-V on a cluster": 0.01}, {"member": "2 NH, bond to *O (a back bond)", "note": "Its own record lists a doubt.", "r²SCAN+rVV10": -0.11, "CCSD(T) on a cluster": -0.04, "HSE06-D3(BJ)": -0.05, "rev-vdW-DF2": -0.09, "RPBE": 0.04, "ωB97M-V on a cluster": -0.01}], "agreement": {"margin": 0.03, "all methods but CCSD(T) on a cluster and RPBE and ωB97M-V on a cluster": {"on_each_member's_sign": {"agree": 1, "disagree": 0, "too_close_to_tell": 2}, "on_each_pair's_order": {"agree": 0, "disagree": 0, "too_close_to_tell": 3}}, "all methods": {"on_each_member's_sign": {"agree": 0, "disagree": 3}, "on_each_pair's_order": {"agree": 0, "disagree": 0, "too_close_to_tell": 3}}, "HSE06-D3(BJ) against r²SCAN+rVV10": {"on_each_member's_sign": {"agree": 1, "disagree": 0, "too_close_to_tell": 2}, "on_each_pair's_order": {"agree": 0, "disagree": 0, "too_close_to_tell": 3}, "mean_difference": 0.0567, "mean_absolute_difference_as_percent_of_the_mean_size": 60.7, "mean_absolute_difference_in_changes_between_members_as_percent_of_their_mean_size": null}, "rev-vdW-DF2 against r²SCAN+rVV10": {"on_each_member's_sign": {"agree": 3, "disagree": 0}, "on_each_pair's_order": {"agree": 0, "disagree": 0, "too_close_to_tell": 3}, "mean_difference": 0.01, "mean_absolute_difference_as_percent_of_the_mean_size": 10.7, "mean_absolute_difference_in_changes_between_members_as_percent_of_their_mean_size": null}, "CCSD(T) on a cluster against r²SCAN+rVV10": {"on_each_member's_sign": {"agree": 1, "disagree": 0, "too_close_to_tell": 2}, "on_each_pair's_order": {"agree": 0, "disagree": 0, "too_close_to_tell": 3}, "mean_difference": 0.07, "mean_absolute_difference_as_percent_of_the_mean_size": 75.0, "mean_absolute_difference_in_changes_between_members_as_percent_of_their_mean_size": null}, "RPBE against r²SCAN+rVV10": {"on_each_member's_sign": {"agree": 0, "disagree": 3}, "on_each_pair's_order": {"agree": 0, "disagree": 0, "too_close_to_tell": 3}, "mean_difference": 0.153, "mean_absolute_difference_as_percent_of_the_mean_size": 164.3, "mean_absolute_difference_in_changes_between_members_as_percent_of_their_mean_size": null}, "ωB97M-V on a cluster against r²SCAN+rVV10": {"on_each_member's_sign": {"agree": 0, "disagree": 0, "too_close_to_tell": 3}, "on_each_pair's_order": {"agree": 0, "disagree": 0, "too_close_to_tell": 3}, "mean_difference": 0.09, "mean_absolute_difference_as_percent_of_the_mean_size": 96.4, "mean_absolute_difference_in_changes_between_members_as_percent_of_their_mean_size": null}}}, {"quantity": "the reaction energy, in eV", "methods_and_checks": ["Plane-wave PAW DFT on slabs in VASP 6.6.1, with no zero-point terms. A learned potential proposed the structures, r²SCAN+rVV10 converged them, and any other method is a single point on those. For five abstractions of H from silanes and germane by H or Br atoms in the gas, whose measured activation energies are 0.03 to 0.22 eV, r²SCAN+rVV10 and HSE06-D3(BJ) gave no barrier, and CCSD(T) on r²SCAN+rVV10's paths was 67% too low, so all missed our mark. The highest step of one atom's removal didn't predict the measured activation energies of eight whole etches of Si and SiO₂, and missed our mark. Three of those, all by halogens or their atoms, had a stage for which no path to a stable product was found, and the other five were off by 0.8 eV on average (about 80%). These checks, and any counts of repeated searches, are from calculations in our DFT code, another code. The quickest 26 of 28 steps that were searched afresh in both codes had the same sort of outcome, though in one a search found only a part of the path. Their r²SCAN+rVV10 barriers and other energies differed by a mean 0.018 eV (under 2%), and by at most 0.05 eV but for two reaction energies (0.13 and 0.28 eV), whose searches probably found different products. The other 2 weren't compared. RPBE has no dispersion term, so can put a state that dispersion binds, as it does a large adsorbed molecule, far too high. The methods' agreement is therefore also counted without it. A value “on a cluster” is a hybrid's on the slab, corrected to the named method on a cluster that is cut from it, and so isn't independent of that hybrid's."], "members": [{"member": "1 CH₂, bond to *O (a back bond)", "note": "Its own record lists a doubt. It's to the lowest product found. The path's own is +1.96 eV in r²SCAN+rVV10.", "r²SCAN+rVV10": 1.89, "HSE06-D3(BJ)": 2.0, "rev-vdW-DF2": 1.77, "RPBE": 1.79}, {"member": "1 S, bond to *S (a back bond)", "note": "Its own record lists a doubt.", "r²SCAN+rVV10": 0.15, "CCSD(T) on a cluster": 0.31, "HSE06-D3(BJ)": 0.29, "rev-vdW-DF2": 0.05, "RPBE": 0.42, "ωB97M-V on a cluster": 0.33}, {"member": "2 NH, bond to *O (a back bond)", "note": "Its own record lists a doubt.", "r²SCAN+rVV10": 1.99, "CCSD(T) on a cluster": 2.29, "HSE06-D3(BJ)": 2.17, "rev-vdW-DF2": 1.84, "RPBE": 1.91, "ωB97M-V on a cluster": 2.19}], "agreement": {"margin": 0.03, "all methods but RPBE and CCSD(T) on a cluster and ωB97M-V on a cluster": {"on_each_member's_sign": {"agree": 3, "disagree": 0}, "on_each_pair's_order": {"agree": 3, "disagree": 0}}, "all methods": {"on_each_member's_sign": {"agree": 3, "disagree": 0}, "on_each_pair's_order": {"agree": 3, "disagree": 0}}, "HSE06-D3(BJ) against r²SCAN+rVV10": {"on_each_member's_sign": {"agree": 3, "disagree": 0}, "on_each_pair's_order": {"agree": 3, "disagree": 0}, "mean_difference": 0.143, "mean_absolute_difference_as_percent_of_the_mean_size": 10.7, "mean_absolute_difference_in_changes_between_members_as_percent_of_their_mean_size": 3.8}, "rev-vdW-DF2 against r²SCAN+rVV10": {"on_each_member's_sign": {"agree": 3, "disagree": 0}, "on_each_pair's_order": {"agree": 3, "disagree": 0}, "mean_difference": -0.123, "mean_absolute_difference_as_percent_of_the_mean_size": 9.2, "mean_absolute_difference_in_changes_between_members_as_percent_of_their_mean_size": 2.7}, "RPBE against r²SCAN+rVV10": {"on_each_member's_sign": {"agree": 3, "disagree": 0}, "on_each_pair's_order": {"agree": 3, "disagree": 0}, "mean_difference": 0.03, "mean_absolute_difference_as_percent_of_the_mean_size": 11.2, "mean_absolute_difference_in_changes_between_members_as_percent_of_their_mean_size": 20.1}, "CCSD(T) on a cluster against r²SCAN+rVV10": {"on_each_member's_sign": {"agree": 2, "disagree": 0}, "on_each_pair's_order": {"agree": 1, "disagree": 0}, "mean_difference": 0.23, "mean_absolute_difference_as_percent_of_the_mean_size": 21.5, "mean_absolute_difference_in_changes_between_members_as_percent_of_their_mean_size": 7.6}, "ωB97M-V on a cluster against r²SCAN+rVV10": {"on_each_member's_sign": {"agree": 2, "disagree": 0}, "on_each_pair's_order": {"agree": 1, "disagree": 0}, "mean_difference": 0.19, "mean_absolute_difference_as_percent_of_the_mean_size": 17.8, "mean_absolute_difference_in_changes_between_members_as_percent_of_their_mean_size": 1.1}}}]}